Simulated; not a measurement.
{"formula": "Pd14InSb", "space_group": "P4/mmm", "property": "orbital make-up of the electronic states", "method": {"name": "r²SCAN, with Löwdin's projections of the states", "program": "our DFT code", "known_error": "In our tests on 61 crystals, our DFT code and VASP agreed within 0.05 eV on a centre and 1 point on a share nine times in ten, but another choice of orbitals often changes a share by 10 to 60% of itself, and typically moves a centre by 0.1 eV, or by 0.3 for an early metal's d and 0.7 for a metal's p."}, "notes": ["Our DFT code projects the states on free atoms' orbitals, made orthogonal by Löwdin's method, and our own script averages over energy, so counts and shares are approximate.", "A shell's centre is the mean energy of the middle 80% of its filled states, over all its element's atoms, and its marks are the means around their 10% and 90% points. Its count includes its share of the bonds, so a formally empty shell has one too.", "Energies are from the Fermi level, and states are counted down to −12 eV, or −17 for In 5s, In 5p, Sb 5s and Sb 5p. A shell may have gaps between its marks, so its centre is a mean and needn't be a level. Weight in a distant band can pull a mark far out, and the centre too.", "Densities of states are of both spins, and are converged to about 5%, except beside narrow peaks and in dips. Those at the Fermi level are averaged over about 0.1 eV, so beside a steep edge they take in its tail.", "The rest of the states lies in shells that aren't named, such as most elements' outer s, or in no orbital, as between the atoms. Most metals' empty p shells aren't projected on, so their neighbours' counts and shares take in part of that weight.", "These states are calculated without spin–orbit coupling, which would split In 5p and Sb 5p."], "structure": {"cell": {"a": 5.687, "c": 7.65}, "sites": [["Pd", "1a", 0, 0, 0], ["Pd", "1c", 0.5, 0.5, 0], ["Pd", "2e", 0, 0.5, 0.5], ["Pd", "2f", 0, 0.5, 0], ["Pd", "8r", 0.2511, 0.2511, 0.2493], ["In", "1b", 0, 0, 0.5], ["Sb", "1d", 0.5, 0.5, 0.5]], "relaxed_in": "r²SCAN", "starting_structure": "a calculated one from the Alexandria database"}, "values": {"filled_shells": {"Pd 4d": {"electrons_per_atom": 9.3, "centre_eV": -2.51, "lower_mark_eV": -4.5, "upper_mark_eV": -0.6}, "In 5s": {"electrons_per_atom": 1.1, "centre_eV": -6.48, "lower_mark_eV": -7.6, "upper_mark_eV": -1.7}, "In 5p": {"electrons_per_atom": 1.9, "centre_eV": -3.79, "lower_mark_eV": -5.7, "upper_mark_eV": -1.2}, "Sb 5s": {"electrons_per_atom": 1.5, "centre_eV": -10.33, "lower_mark_eV": -11.2, "upper_mark_eV": -2.8}, "Sb 5p": {"electrons_per_atom": 3.0, "centre_eV": -4.91, "lower_mark_eV": -6.2, "upper_mark_eV": -1.6}}, "states_at_the_fermi_level_per_eV_per_atom": 0.88, "mean_states_per_eV_per_atom_in_ranges_from_the_fermi_level": {"−1.5 to 0 eV": 1.64, "−0.3 to 0 eV": 1.44, "0 to 0.3 eV": 0.6, "0 to 1.5 eV": 0.37}, "shares_at_the_fermi_level_percent": {"Pd 4d": 88, "Sb 5p": 2, "In 5p": 1, "Sb 5s": 1, "the rest": 7}, "states_at_the_fermi_level_per_eV_per_atom_of_its_element": {"Pd 4d": 0.89, "In 5s": 0.046, "In 5p": 0.18, "Sb 5s": 0.12, "Sb 5p": 0.31}}, "ground_state": {"method": "r²SCAN", "program": "our DFT code", "energy_above_hull_meV_per_atom": 13, "magnetic_order": "none"}, "notes_on_the_results": {"notes": ["Within 1.5 eV of the Fermi level the density of states, per eV and atom and averaged over about 0.1 eV, is highest (2.23) at the lower end of that range. Within 1.5 eV of the Fermi level it is lowest (0.24) at +1.25 eV."]}, "run_times": {"this_property": ["Our DFT code, r²SCAN single point with density of states (16 atoms, 180 k-points, 1,296-point k-mesh for the density of states): 21 s on 16 vCPUs (AMD EPYC)."]}}